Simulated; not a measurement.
{"step": "NHN* → NH* + N*", "face": "Ru(0001)", "about": "Part of a network of reactions for the thermal atomic layer deposition of Ru on itself. The slab was cut from the crystal at rev-vdW-DF2's lattice (a = 2.711, c = 4.276 Å), and is 6.4 Å thick, with its lowest 50% of atoms held. In rev-vdW-DF2's tests of this slab with Cl, CO and an adatom, a finer k-mesh than the energies' moved an energy of adsorption by up to 0.01 eV (0.5%), a wider cell (where the site was the same) by 0.01 eV (0.6%), and more held layers by 0.07 eV (3.3%), where the percentages are of those energies' mean size.", "method": "Plane-wave PAW DFT in our DFT code. rev-vdW-DF2 made the structures and vibrations, from starts that learned potentials proposed, and r²SCAN+rVV10, optB88-vdW and RPBE are single points on those structures. optB88-vdW is close kin to rev-vdW-DF2, so their agreement shows little, and RPBE has no dispersion, so it binds large fragments too weakly. A star marks what is adsorbed. Each fragment is alone in its cell on a clean face, where a film that grows is crowded and rough. Energies are electronic, with no zero-point energy unless they say so. The slab is Ru64, with its lowest 32 atoms held, in a cell of 1.02 nm² by 22.5 Å, with a dipole correction. Its k-mesh is 2×2 shifted for structures and 3×3 shifted for energies, which are extrapolated from a Gaussian smearing of 0.2 eV. Each energy had a search for lower electronic states. rev-vdW-DF2's also tested for a magnet, and the other methods have spin only where it found one. Wavenumbers are with the slab held still, so by the reduced mass the stretch of a bond to one of its atoms is too low, by up to about half where that atom is much the lighter. Reactants and products are each at their lowest found, and apart, from runs that aren't among those timed here. Atoms count as bonded within 1.22 times the sum of their covalent radii plus 0.1 Å, and hollows of different stacking aren't told apart.", "search": "The learned potential PET-MAD began 18 scans and 40 guesses with the bonds half made, and refined the lowest, which it also tried at 24 other places. Another learned potential climbed from 32 copies of the lowest tops. DFT tried 3 of the lowest paths, and a lower one may exist. Moves between sites and conformers are taken to be faster than the step. One calculator jumped between all these structures, which is the likely cause of any warning on its trajectory's energy.", "known_errors": ["Against 15 barriers of small molecules on Ru, Rh, Ir and NiAl, derived from measurements (three are those of functionals that match molecular beams, one of them RPBE), the mean absolute error was 0.41 eV (46% of the mean size) in rev-vdW-DF2, 0.50 (55%) in r²SCAN+rVV10, 0.35 (39%) in optB88-vdW and 0.16 (18%) in RPBE. On average rev-vdW-DF2 put the 7 from the gas 0.56 eV (77%) too low, the 5 splittings on the surface 0.29 eV (31%) too low and the 3 recombinations 0.28 eV (22%) too high. In rev-vdW-DF2, 29 differences between them of over 0.2 eV (0.87 on average) were 58% off, and 86% had the right sign. So rev-vdW-DF2 missed our pass mark (0.2 eV and 25%, with differences under 50% off and 85% right in sign). RPBE met it. Trends between faces are barely tested. No measured case had a halogen, a precursor or a large ligand, or was on Mo or a silicide.", "A random 162 steps were searched again on PET-MAD alone, about three times as hard and from another seed. In rev-vdW-DF2 its top was over 0.1 eV lower (about 14% of a typical barrier) in 24, and that much higher in 11. Only 10 of the lower ones were converged saddles that lead to the products, and those were at most 0.5 eV lower.", "As a test of the program alone, VASP made r²SCAN+rVV10 single points on the same structures for 1099 steps of smaller fragments without spin. Its barriers differed from our DFT code's by a mean 0.004 eV (0.6% of their mean size), and by at most 0.03."], "outcome": "The top is a saddle that was converged on DFT's forces, with a negative curvature along its mode. DFT relaxations from its two sides gave the structures before and after it. Those could stop at 0.05 eV/Å, so either may be a shelf and no true minimum.", "top_above_the_reactants_eV": {"rev-vdW-DF2": 0.62, "r²SCAN+rVV10": 0.64, "optB88-vdW": 0.65, "RPBE": 0.76, "range": "0.14 eV, 21% of their mean size (0.03 eV without RPBE)"}, "reaction_energy_eV": {"rev-vdW-DF2": -2.28, "r²SCAN+rVV10": -2.45, "optB88-vdW": -2.28, "RPBE": -2.11, "range": "0.34 eV, 15% of their mean size (0.17 eV without RPBE)", "signs": "agree"}, "rates": {"about": "By transition-state theory, at kT/h over the highest in free energy of the top and the two sides, with no tunnelling, diffusion or count of equivalent paths. Where two fragments meet, a constant is per site, and is to be multiplied by both coverages. The adsorbate's atoms vibrate harmonically on a rigid slab, with imaginary modes and those under 50 cm⁻¹ raised to that, which understates the entropy of what is loosely bound.", "°C": [200, 300, 400], "forward": {"rev-vdW-DF2_zero_point_change_to_the_top_eV": -0.07, "rev-vdW-DF2_prefactor_over_the_top_at_300_°C_per_s": "1.0e+13", "log10_rate_constant_per_s": {"rev-vdW-DF2": [7.1, 8.2, 9.0], "r²SCAN+rVV10": [6.9, 8.0, 8.8], "optB88-vdW": [6.8, 7.9, 8.7], "RPBE": [5.6, 6.9, 7.9], "range": [1.5, 1.3, 1.1], "range_without_RPBE": [0.3, 0.3, 0.3]}}, "backward": {"rev-vdW-DF2_zero_point_change_to_the_top_eV": -0.05, "rev-vdW-DF2_prefactor_over_the_top_at_300_°C_per_s": "2.7e+13", "log10_rate_constant_per_s": {"rev-vdW-DF2": [-17.0, -11.6, -7.8], "r²SCAN+rVV10": [-19.0, -13.3, -9.2], "optB88-vdW": [-17.2, -11.8, -8.0], "RPBE": [-16.7, -11.4, -7.6], "range": [2.3, 1.9, 1.6], "range_without_RPBE": [2.0, 1.7, 1.4]}}}, "in_rev-vdW-DF2": {"apart": {"NHN*": "N to 3 Ru; N to 1 Ru", "NH*": "N to 3 Ru", "N*": "N to 3 Ru"}, "along_the_path": {"before": {"eV_against_the_top_on_the_structures_mesh": -0.19, "parting_N1–N2_Å": 1.38, "bonded": "N to 3 Ru (×2)"}, "top": {"eV_against_the_top_on_the_structures_mesh": 0.0, "parting_N1–N2_Å": 1.64, "bonded": "N to 3 Ru (×2)"}, "after": {"eV_against_the_top_on_the_structures_mesh": -1.12, "parting_N1–N2_Å": 2.32, "bonded": "N to 3 Ru (×2)"}}, "at_the_top": {"bonds_to_the_slab_Å": {"N1–Ru(s)": [1.99, 1.99, 2.0], "N2–Ru(s)": [2.1, 2.18, 2.19]}, "own_bonds_Å": {"N1–N2": 1.64, "N2–H3": 1.03}, "bader_charge_e": -1.05, "bader_charges_e": {"N1": -0.69, "N2": -0.77, "H3": 0.41}, "work_function_eV": {"clean": 5.3, "with_it": 4.9}, "d_band_centre_of_the_bonded_atoms_when_clean_eV": -1.46, "largest_move_of_a_slab_atom_Å": 0.15, "wavenumbers_cm-1": "583i 151 295 395 407 488 657 992 3368", "structure_Å": "N1 0.00 0.00 1.17; N2 -1.38 0.80 1.51; H3 -1.41 0.82 2.53; Ru(s) -1.43 -0.87 0.09; Ru(s) 1.45 -0.83 0.07; Ru(s) 0.04 1.67 0.09; Ru(s) -2.69 1.56 0.05"}}, "run_times": ["a search for a fragment's poses with the learned potential PET-MAD (67 atoms): 154 s on 16 vCPUs (AMD EPYC).", "a search for a step's saddles with the learned potential PET-MAD (67 atoms): 571 s on 16 vCPUs (AMD EPYC).", "rev-vdW-DF2 search for a saddle and its ends in our DFT code, with the learned potential PET-MAD choosing the steps, 2 runs (67 atoms): 314 to 378 s each on 16 vCPUs (AMD EPYC, Intel Xeon).", "rev-vdW-DF2 relaxation of a slab in our DFT code (64 atoms): 29 s on 16 vCPUs (AMD EPYC).", "rev-vdW-DF2 single point on a slab in our DFT code, with a search for lower electronic states, 3 runs (64 to 67 atoms): 16 to 378 s each on 16 vCPUs (AMD EPYC).", "r²SCAN+rVV10 single point on a slab in our DFT code, with a search for lower electronic states, 2 runs (64 to 67 atoms): 130 to 196 s each on 16 vCPUs (AMD EPYC).", "optB88-vdW single point on a slab in our DFT code, with a search for lower electronic states, 2 runs (64 to 67 atoms): 32 to 60 s each on 16 vCPUs (AMD EPYC).", "RPBE single point on a slab in our DFT code, with a search for lower electronic states, 2 runs (64 to 67 atoms): 24 to 43 s each on 16 vCPUs (AMD EPYC).", "searches for saddles and their ends with a learned potential, and not DFT (67 atoms): 13 s on one shared H100.", "rev-vdW-DF2 force constants of an adsorbate by finite differences in our DFT code (67 atoms): 253 s on 16 vCPUs (AMD EPYC)."]}